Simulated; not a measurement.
{"formula": "Ni2CoSb", "space_group": "P4/mmm", "property": "plasma frequency and Fermi velocity", "method": {"name": "r²SCAN", "program": "The DFT code and BoltzTraP2 26.3.1", "known_error": "In our tests on 28 metals, its plasma frequencies missed the measured ones by 13% in the median and were mostly too high, most of all in the magnets Fe and FeSn, at 1.7 and 2.6 times the measured."}, "notes": ["BoltzTraP2 interpolated the bands from 360 irreducible k-points. The sums over the Fermi surface are at 300 K, without spin–orbit coupling. The plasma frequency is Drude's, unscreened. All electrons are taken to have one mean free path λ, which isn't calculated. Correlations that make electrons heavier are left out.", "These are the figures of the magnetic order that is given, and can change much with that order.", "The remaining notes are on the crystal's structure and ground state.", "r²SCAN puts the magnetic metals Cr, Fe and Co too low in energy beside many of their compounds, so one that has been made can seem unstable, most of all where that element is among its competing phases.", "r²SCAN can give a metal moments that are too large, or that the real one lacks, and can choose the wrong order."], "structure": {"cell": {"a": 3.673, "c": 3.768}, "sites": [["Ni", "2e", 0, 0.5, 0.5], ["Co", "1a", 0, 0, 0], ["Sb", "1c", 0.5, 0.5, 0]], "relaxed_in": "r²SCAN", "starting_structure": "a calculated one from the Alexandria database"}, "values": {"plasma_frequency_eV": 4.7, "rms_fermi_velocity_1e5_m_per_s": 5.96, "resistivity_times_mean_free_path_1e-16_ohm_m2": 14.3, "lowest_plasma_frequency_eV": 4.68, "highest_plasma_frequency_eV": 4.71, "resistivity_times_mean_free_path_along_best_axis_1e-16_ohm_m2": 14.0, "resistivity_times_mean_free_path_along_worst_axis_1e-16_ohm_m2": 14.4, "spin_polarisation_of_current_percent": 93}, "ground_state": {"method": "r²SCAN", "program": "dft", "energy_above_hull_meV_per_atom": 148, "magnetic_order": "ferromagnetic"}, "notes_on_the_results": {"notes": ["The plasma frequency is 4.71 eV in the ab plane and 4.68 along c, with a root mean square of 4.70.", "The resistivity times λ is 14.4 × 10⁻¹⁶ Ω m² in the ab plane and 14.0 along c, with a harmonic mean of 14.3.", "The mean plasma frequency is 4.62 eV for the majority spin and 0.87 eV for the minority spin, which add in squares. In these sums the two spins have 0.24 and 0.06 states per eV and atom, with root-mean-square velocities of 6.62 and 2.37 × 10⁵ m/s. With one relaxation time, the current's spin polarisation is 93%, in favour of the majority spin."]}, "run_times": {"this_property": ["r²SCAN single point with band energies (4 atoms, 3,888 k-points, bands at 144 k-points, spin-polarised): 41 s on 4 vCPUs (AMD EPYC).", "r²SCAN single point with band energies, 2 runs (4 atoms, 3,888 k-points, spin-polarised): 9 s (bands at 360 k-points) and 13 s (bands at 320 k-points) on 16 vCPUs (AMD EPYC).", "BoltzTraP2, band interpolation and Boltzmann transport, 2 runs (4 atoms, 8 bands): 15 s (144 irreducible k-points) and 16 s (360 irreducible k-points) on 4 vCPUs (AMD EPYC).", "Together these used 11 vCPU-minutes."]}}